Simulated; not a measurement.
{"formula": "CePdAl", "space_group": "P-62m", "property": "optical response and colour of a metal", "method": {"name": "r²SCAN", "program": "dft", "known_error": "In our tests on 21 metals, its reflectance near 633 nm missed the measured one by 4 percentage points in the median, but by 19 to 28 in copper, TiN and AuAl₂, and in an earlier test by 38 in VN."}, "notes": ["The spectrum is that of independent particles, without local fields or spin–orbit coupling. The free electrons' damping isn't calculated, but taken as 0.1 eV. The transitions between bands are smeared by 0.1 eV, and their lifetimes, which would smooth peaks and dips, are left out.", "A reflectance is a flat surface's at normal incidence, and the colour is that of its mirror reflection in daylight. They and ε are means over polarisations. The film is free-standing and has that mean ε, and the sunlight is AM1.5G. The sphere is far smaller than the wavelength, and a value for a range is a mean over photon energy. The dip is the lowest clear local minimum from 390 to 750 nm, and its place is only rough.", "These are the figures of the magnetic order that is given, and can change much with that order. The plasma energy and colour can be far off if the moments are false. Correlation, which makes the electrons of a narrow f band heavier, is left out, so the real plasma energies are probably lower. r²SCAN misplaces the f levels of Ce, so the transitions from or to them are unreliable.", "The lowest plasmon is taken as the first energy at which ε₁ rises through zero with an ε₂ under 2, or under 5 if that zero is sharp. The strongest peak of energy loss can lie far higher. Over 8 eV ε₁ often grazes zero, so the plasmon can be many eV wide, and another zero could have counted. Its energy hasn't been tested against measurement.", "The remaining notes are on the crystal's structure and ground state.", "r²SCAN leaves the 4f electron of trivalent Ce at the Fermi level, which can make an insulator a metal. A partly filled 4f shell has several states in r²SCAN, and a calculation can end in one that is up to 0.1 eV per atom above the lowest.", "r²SCAN can give a metal moments that are too large, or that the real one lacks, and can choose the wrong order."], "caution": "The crystal's structure or ground state is in some doubt; see the notes after the results.", "structure": {"cell": {"a": 7.194, "c": 4.233}, "sites": [["Ce", "3f", 0.4229, 0, 0], ["Pd", "1a", 0, 0, 0], ["Pd", "2d", "1/3", "2/3", 0.5], ["Al", "3g", 0.7737, 0, 0.5]], "relaxed_in": "r²SCAN", "starting_structure": "a measured one from the Crystallography Open Database"}, "values": {"unscreened_plasma_energy_of_free_electrons_eV": 2.63, "least_unscreened_plasma_energy_over_polarisations_eV": 2.23, "polarisation_of_plasmon_and_onset": "along c", "lowest_plasmon_eV": 13.53, "interband_onset_eV": null, "reflectance_percent": {"450 nm": 44, "550 nm": 55, "633 nm": 56, "650 nm": 57}, "permittivity_at_633_nm": {"ε1": -2.5, "ε2": 19}, "dip_in_reflectance": {"wavelength_nm": 420, "reflectance_percent": 42}, "interband_ε2": {"0.5 eV": 71, "0.75 eV": 45, "1 eV": 33, "1.25 eV": 31, "1.5 eV": 27, "2 eV": 19, "3 eV": 11, "5 eV": 9.4}, "plasmonic_quality_−ε1/ε2_at_633_nm": 0.13, "colour_CIELAB": {"L*": 79, "a*": -1, "b*": 10, "C*": 10}, "sunlight_absorbed_by_an_opaque_piece_percent": 43, "daylight_through_a_10_nm_film_percent": 28, "width_of_hyperbolic_range_eV": 0.0, "absorption_of_a_small_sphere_in_water_um2_per_um3": {"400 to 700 nm": 19, "700 to 1350 nm": 5.2}, "mean_interband_ε2_from_800_to_2500_nm": 39}, "ground_state": {"method": "r²SCAN", "program": "dft", "energy_above_hull_meV_per_atom": 0, "magnetic_order": "ferromagnetic", "kind_of_order_is_decided_in_this_method": false}, "notes_on_the_results": {"notes": ["The free electrons' plasma energy is 2.63 eV (2.2 across c and 3.3 along c). The plasmon is given for light polarised along c, where the crystal conducts best. That polarisation's ε₁ first rises through zero at 1.26 eV, but with an ε₂ of 21 that is too damped to count as a plasmon. The lowest zero that is sharp, or has little loss, is the plasmon at 13.53 eV.", "For light polarised along c, the ε₂ of the transitions between bands is already over 1 at 0.3 eV, the lowest energy that is looked at, so no onset is given. A clear window, in which it stays under 1 just above the plasmon, is looked for only where the plasmon lies under 5 eV.", "At 633 nm, by axis, ε is −4.8 + 18i across c and 2.2 + 22i along c. Depending on the polarisation, it reflects 58% across c and 53% along c, a contrast of 4 points by the unrounded values.", "The absorption of a small sphere of it in water has no strong, clear peak between 0.5 and 5 eV, but rises to 55 μm² per μm³ by 5 eV. The sphere's plasmon needs ε₁ near −3.5 and a small ε₂.", "From 3.20 eV to 4.61 eV, ε₁ is negative for one polarisation and positive for another, and that is the widest of several such stretches. But to count as hyperbolic it has to be larger in size than ε₂ in both, and no such range is 0.05 eV wide. Within that stretch it comes nearest at 3.83 eV, where ε is −1.7 + 11i across c and 1.9 + 12i along c.", "The remaining notes are on the crystal's structure and ground state.", "One structure of this formula that might lie lower, CePdAl (from the Materials Project, space group Pmmn, with 42 atoms in its primitive cell), went uncalculated, so the energy above the hull may be too low.", "The magnetic order is undecided, since the lowest states are too close to rank with confidence."]}, "run_times": {"this_property": ["r²SCAN single point with independent-particle optics (9 atoms, 576 k-points, 106 empty bands, spin-polarised): 25 min on 16 vCPUs (AMD EPYC)."]}}